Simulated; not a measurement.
{"formula": "FeCo2AuN", "space_group": "P4/mmm", "property": "magnetic moments under pressure", "method": {"name": "r²SCAN, from cells of slightly less and more volume with the shape and atoms relaxed, at 0 K", "program": "dft", "known_error": "In our tests of r²SCAN on three strongly magnetic metals, the net moment's fall with pressure was within 12% of the measured one in two of them, but three times too small in YFe₂, and in 29 crystals whose d ln m/d ln V was 1 or more, another meta-GGA found no magnetic order in half, and typically differed by a factor of two in the rest."}, "notes": ["The values leave out spin–orbit coupling.", "The remaining notes are on the crystal's structure and ground state.", "r²SCAN can give a metal moments that are too large, or that the real one lacks, and can choose the wrong order.", "r²SCAN puts the magnetic metals Cr, Fe and Co too low in energy beside many of their compounds, so this crystal's energy above the hull may be too high."], "values": {"log_moment_slope_with_log_volume": 0.49, "hydrostatic_bulk_modulus_GPa": 205}, "structure": {"cell": {"a": 3.811, "c": 3.91}, "sites": [["Fe", "1a", 0, 0, 0], ["Co", "2e", 0, 0.5, 0.5], ["Au", "1c", 0.5, 0.5, 0], ["N", "1b", 0, 0, 0.5]], "relaxed_in": "r²SCAN", "starting_structure": "a calculated one from the Alexandria database"}, "ground_state": {"method": "r²SCAN", "program": "dft", "energy_above_hull_meV_per_atom": 62, "magnetic_order": "ferromagnetic"}, "notes_on_the_results": {"notes": ["With 2% less and more volume (steps of 0.02 in ln V), and the shape and atoms relaxed, in the same magnetic order, the pressure changes by +4.26 and −3.96 GPa, which is a bulk modulus of 205 GPa. Each 1% of volume changes a by 0.29% and c by 0.41%.", "The integral of the spin density's size, which is 1.35 μB per atom, changes by −1.21% when squeezed and by +0.73% when stretched, so d ln m/d ln V is 0.49. The net moment changes by −0.065 and +0.032 μB per formula unit."]}, "run_times": {"this_property": ["r²SCAN relaxation in a fixed cell, 5 runs (5 atoms, 1,458 k-points, spin-polarised, 1 step): 8 to 15 s each on 16 vCPUs, summing to 56 s."]}}